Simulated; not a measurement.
{"formula": "HfTa5", "space_group": "Cmmm", "property": "electric field gradients and quadrupole couplings", "method": {"name": "r²SCAN", "program": "dft", "known_error": "In our tests on 74 crystals, 83 quadrupole couplings of various elements lay typically 10% from the measured ones, and within 25% four times in five, though small ones can be far off."}, "notes": ["The gradients are for atoms at rest. Vzz is the tensor's principal value of largest size. A coupling is the size of eQVzz/h, for the isotope's tabulated quadrupole moment Q (Stone, IAEA, INDC(NDS)-0833, 2021). A site's number counts its element's sites in the structure's order.", "Spin–orbit coupling is left out, which can move the gradients at and beside Hf and Ta. In our tests it moved some heavy elements' by next to nothing, and Bi's in Bi₂Se₃ by over half."], "caution": "Some of these results are doubtful; see the notes after them.", "values": {"sites": {"Hf": {"Vzz_1e21_V_per_m2": -6.36, "asymmetry": 0.52, "Vzz_axis": "along b (towards a neighbouring Ta)", "isotope": "177Hf", "quadrupole_coupling_size_MHz": 518, "highest_NQR_line_MHz": 108}, "Ta1": {"Vzz_1e21_V_per_m2": -8.74, "asymmetry": 0.22, "isotope": "181Ta", "quadrupole_coupling_size_MHz": 670, "highest_NQR_line_MHz": 143}, "Ta2": {"Vzz_1e21_V_per_m2": -8.29, "asymmetry": 0.44, "isotope": "181Ta", "quadrupole_coupling_size_MHz": 636, "highest_NQR_line_MHz": 133}, "Ta3": {"Vzz_1e21_V_per_m2": -5.84, "asymmetry": 0.14, "isotope": "181Ta", "quadrupole_coupling_size_MHz": 448, "highest_NQR_line_MHz": 95.7}}}, "structure": {"cell": {"a": 4.719, "b": 10.011, "c": 4.735}, "sites": [["Hf", "2a", 0, 0, 0], ["Ta", "2c", 0.5, 0, 0.5], ["Ta", "4i", 0, 0.327, 0], ["Ta", "4j", 0, 0.1728, 0.5]], "relaxed_in": "r²SCAN", "starting_structure": "a calculated one from the Alexandria database"}, "ground_state": {"method": "r²SCAN", "program": "dft", "energy_above_hull_meV_per_atom": 80, "magnetic_order": "none"}, "notes_on_the_results": {"notes": ["At Ta1, Ta2 and Ta3, a coarser mesh of k-points may change the gradient by up to a quarter, or by 0.04 × 10²¹ V/m² where it is small."]}, "run_times": {"this_property": ["r²SCAN single point with electric field gradients, 2 runs (6 atoms): 8 s (1,920 k-points) and 30 s (3,456 k-points) on 16 vCPUs (Intel Xeon)."]}}